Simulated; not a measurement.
{"formula": "Mn2Pd2Au3", "space_group": "C2/m", "property": "electric field gradients and quadrupole couplings", "method": {"name": "r²SCAN", "program": "our DFT code", "known_error": "These runs use our DFT code's usual PAW data, as the ground state did."}, "notes": ["The gradients are for atoms at rest. Vzz is the tensor's principal value of largest size. A coupling is the size of eQVzz/h, for the isotope's tabulated quadrupole moment Q (Stone, IAEA, INDC(NDS)-0833, 2021). A site's number counts its element's sites in the structure's order.", "Spin–orbit coupling is left out, which can move the gradients at and beside Au. In our tests it moved some heavy elements' by next to nothing, and Bi's in Bi₂Se₃ by over half.", "The gradients are those of the magnetic state, whose order, uneven filling of the orbitals or slight distortion can give a site a gradient or an asymmetry that the structure's symmetry forbids. Where it makes a site's atoms differ, the largest is given. An NQR line leaves out the hyperfine field of that order, which would split it.", "The remaining notes are on the crystal's structure and ground state.", "r²SCAN can give a metal moments that are too large, or that the real one lacks, and can choose the wrong order."], "caution": "Some of these results are doubtful; see the notes after them.", "values": {"sites": {"Mn": {"Vzz_1e21_V_per_m2": 0.67, "asymmetry": 0.5, "isotope": "55Mn", "quadrupole_coupling_size_MHz": 5.32, "highest_NQR_line_MHz": 1.53}, "Pd": {"Vzz_1e21_V_per_m2": 2.59, "asymmetry": 0.7, "isotope": "105Pd", "quadrupole_coupling_size_MHz": 41.4, "highest_NQR_line_MHz": 11.5}, "Au1": {"Vzz_1e21_V_per_m2": -10.8, "asymmetry": 0.01, "Vzz_axis": "at 45° to its shortest bond (to Pd)", "isotope": "197Au", "quadrupole_coupling_size_MHz": 143, "highest_NQR_line_MHz": 71.4}, "Au2": {"Vzz_1e21_V_per_m2": -6.9, "asymmetry": 0.66, "Vzz_axis": "at 38° to its shortest bond (to Au)", "isotope": "197Au", "quadrupole_coupling_size_MHz": 91.3, "highest_NQR_line_MHz": 48.8}}}, "structure": {"cell": {"a": 8.919, "b": 3.922, "c": 6.495, "beta": 99.06}, "sites": [["Mn", "4i", 0.4216, 0, 0.2736], ["Pd", "4i", 0.2831, 0, 0.8563], ["Au", "2a", 0, 0, 0], ["Au", "4i", 0.1385, 0, 0.4264]], "relaxed_in": "r²SCAN", "starting_structure": "a calculated one from the Alexandria database"}, "ground_state": {"method": "r²SCAN", "program": "our DFT code", "energy_above_hull_meV_per_atom": 26, "magnetic_order": "antiferromagnetic"}, "notes_on_the_results": {"notes": ["By Löwdin's projections in our DFT code, Au1's d orbitals hold 9.73 electrons, and dxy + dx²−y² − (dxz + dyz)/2 − dz² is −0.01, with z along the axis of Vzz; Au2's d orbitals hold 9.72 electrons, and dxy + dx²−y² − (dxz + dyz)/2 − dz² is 0.00, with z along the axis of Vzz. These counts move charge from anions to cations, so they compare only between sites with like neighbours, and to about 0.03 electron. A positive imbalance makes Vzz more positive, but uneven p orbitals, which aren't counted, often outweigh it.", "The gradient at Pd is what is left of large parts that cancel. In our repeats of gradients over 0.3 × 10²¹ V/m² that passed our other checks, our DFT code's and VASP's sizes differed by over a quarter at 3 of 36 sites of Pd.", "The gradient at Au1 and Au2 is less sure than the known error says. Those of linear gold(I) were 11 to 38% too small, and those of square-planar gold(III) up to 1.9 mm/s off, most of all where the measured one is near zero.", "At Mn and Pd, a coarser mesh of k-points may change the gradient by up to a quarter, or by 0.04 × 10²¹ V/m² where it is small.", "The remaining notes are on the crystal's structure and ground state.", "The crystal's relaxation moved far from the starting structure."]}, "run_times": {"this_property": ["Our DFT code, r²SCAN single point with electric field gradients (14 atoms, 864 k-points, spin-polarised): 4.1 min on 16 vCPUs (Intel Xeon).", "Our DFT code, r²SCAN single point with electric field gradients on a coarser k-mesh as a check (14 atoms, 455 k-points, spin-polarised): 69 s on 16 vCPUs (Intel Xeon).", "Our DFT code, r²SCAN single point (14 atoms, 455 k-points, spin-polarised): 2.8 min on 16 vCPUs (Intel Xeon).", "Together these used 2.1 vCPU-hours."]}}